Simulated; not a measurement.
{"formula": "ZnS", "space_group": "P3m1", "property": "shifts of the vibrations at Γ with pressure", "method": {"name": "harmonic modes at Γ, from force constants by perturbation theory in r²SCAN, in cells with 2% less and more volume, with the shape and atoms relaxed", "program": "The DFT code, with our own scripts for the modes and their slopes", "known_error": "In our tests on 14 insulators without moments, half of 62 measured slopes, all under 10 cm⁻¹ per GPa, were met within 0.4, and nine in ten within 1.1."}, "notes": ["A Grüneisen parameter is −d ln ν/d ln V, and a slope is that times the frequency over the bulk modulus, both at zero pressure and 0 K.", "Under 50 cm⁻¹ neither a Grüneisen parameter nor a slope counts as a value, since a small error in the forces can change them much.", "In our tests, two codes' Grüneisen parameters differed by up to 0.15 for lines above 170 cm⁻¹, and mostly by up to 0.4 for those from 90 to 150, and none under 90 was compared. For a line near 90 cm⁻¹ that pressure softens fast, they were −5.9 and −4.4.", "Polar modes are taken at their transverse frequencies.", "The remaining notes are on the crystal's structure and ground state.", "The gap in r²SCAN is typically 20 to 30% too narrow, by our tests."], "structure": {"cell": {"a": 3.81, "c": 24.91}, "sites": [["Zn", "1a", 0, 0, 0], ["Zn", "1a", 0, 0, 0.2504], ["Zn", "1a", 0, 0, 0.6253], ["Zn", "1b", "1/3", "2/3", 0.1251], ["Zn", "1b", "1/3", "2/3", 0.3755], ["Zn", "1b", "1/3", "2/3", 0.7502], ["Zn", "1c", "2/3", "1/3", 0.5004], ["Zn", "1c", "2/3", "1/3", 0.8751], ["S", "1a", 0, 0, 0.0937], ["S", "1a", 0, 0, 0.3442], ["S", "1a", 0, 0, 0.719], ["S", "1b", "1/3", "2/3", 0.2189], ["S", "1b", "1/3", "2/3", 0.4691], ["S", "1b", "1/3", "2/3", 0.8439], ["S", "1c", "2/3", "1/3", 0.594], ["S", "1c", "2/3", "1/3", 0.9688]], "relaxed_in": "r²SCAN", "starting_structure": "a calculated one from the Materials Project"}, "values": {"highest_mode_slope_cm-1_per_GPa": 4.9, "highest_mode_gruneisen_parameter": 1.12, "least_gruneisen_parameter_of_modes_from_50_cm-1": -1.1, "modes": [{"frequency_cm-1": 34, "symmetry": "E", "allowed_in": "Raman and infrared", "gruneisen_parameter": null, "slope_cm-1_per_GPa": null, "kinetic_energy_and_motion": "Zn 69%, S 31%"}, {"frequency_cm-1": 34, "symmetry": "E", "allowed_in": "Raman and infrared", "gruneisen_parameter": null, "slope_cm-1_per_GPa": null, "kinetic_energy_and_motion": "Zn 69%, S 31%"}, {"frequency_cm-1": 58, "symmetry": "E", "allowed_in": "Raman and infrared", "gruneisen_parameter": -0.6, "slope_cm-1_per_GPa": -0.5, "kinetic_energy_and_motion": "Zn 72%, S 28%"}, {"frequency_cm-1": 58, "symmetry": "E", "allowed_in": "Raman and infrared", "gruneisen_parameter": -0.6, "slope_cm-1_per_GPa": -0.5, "kinetic_energy_and_motion": "Zn 72%, S 28%"}, {"frequency_cm-1": 69, "symmetry": "E", "allowed_in": "Raman and infrared", "gruneisen_parameter": -0.9, "slope_cm-1_per_GPa": -0.8, "kinetic_energy_and_motion": "Zn 75%, S 25%"}, {"frequency_cm-1": 69, "symmetry": "E", "allowed_in": "Raman and infrared", "gruneisen_parameter": -0.9, "slope_cm-1_per_GPa": -0.8, "kinetic_energy_and_motion": "Zn 75%, S 25%"}, {"frequency_cm-1": 72, "symmetry": "E", "allowed_in": "Raman and infrared", "gruneisen_parameter": -1.1, "slope_cm-1_per_GPa": -1.0, "kinetic_energy_and_motion": "Zn 76%, S 24%"}, {"frequency_cm-1": 77, "symmetry": "A1", "allowed_in": "Raman and infrared", "gruneisen_parameter": 1.2, "slope_cm-1_per_GPa": 1.1, "kinetic_energy_and_motion": "Zn 70%, S 30%"}, {"frequency_cm-1": 78, "symmetry": "A1", "allowed_in": "Raman and infrared", "gruneisen_parameter": 1.2, "slope_cm-1_per_GPa": 1.2, "kinetic_energy_and_motion": "Zn 70%, S 30%"}, {"frequency_cm-1": 142, "symmetry": "A1", "allowed_in": "Raman and infrared", "gruneisen_parameter": 1.1, "slope_cm-1_per_GPa": 1.9, "kinetic_energy_and_motion": "Zn 79%, S 21%"}, {"frequency_cm-1": 142, "symmetry": "A1", "allowed_in": "Raman and infrared", "gruneisen_parameter": 1.1, "slope_cm-1_per_GPa": 1.9, "kinetic_energy_and_motion": "Zn 79%, S 21%"}, {"frequency_cm-1": 183, "symmetry": "A1", "allowed_in": "Raman and infrared", "gruneisen_parameter": 0.95, "slope_cm-1_per_GPa": 2.2, "kinetic_energy_and_motion": "Zn 91%"}, {"frequency_cm-1": 183, "symmetry": "A1", "allowed_in": "Raman and infrared", "gruneisen_parameter": 0.95, "slope_cm-1_per_GPa": 2.2, "kinetic_energy_and_motion": "Zn 91%"}, {"frequency_cm-1": 196, "symmetry": "A1", "allowed_in": "Raman and infrared", "gruneisen_parameter": 0.89, "slope_cm-1_per_GPa": 2.2, "kinetic_energy_and_motion": "Zn 97%"}, {"frequency_cm-1": 273, "symmetry": "A1", "allowed_in": "Raman and infrared", "gruneisen_parameter": 1.81, "slope_cm-1_per_GPa": 6.3, "kinetic_energy_and_motion": "S 67%, Zn 33%; stretches Zn–S"}, {"frequency_cm-1": 274, "symmetry": "E", "allowed_in": "Raman and infrared", "gruneisen_parameter": 1.77, "slope_cm-1_per_GPa": 6.2, "kinetic_energy_and_motion": "S 67%, Zn 33%; stretches Zn–S"}, {"frequency_cm-1": 275, "symmetry": "E", "allowed_in": "Raman and infrared", "gruneisen_parameter": 1.79, "slope_cm-1_per_GPa": 6.3, "kinetic_energy_and_motion": "S 69%, Zn 31%; stretches Zn–S"}, {"frequency_cm-1": 276, "symmetry": "E", "allowed_in": "Raman and infrared", "gruneisen_parameter": 1.77, "slope_cm-1_per_GPa": 6.2, "kinetic_energy_and_motion": "S 69%, Zn 31%; stretches Zn–S"}, {"frequency_cm-1": 279, "symmetry": "E", "allowed_in": "Raman and infrared", "gruneisen_parameter": 1.82, "slope_cm-1_per_GPa": 6.5, "kinetic_energy_and_motion": "S 73%, Zn 27%; stretches Zn–S"}, {"frequency_cm-1": 280, "symmetry": "E", "allowed_in": "Raman and infrared", "gruneisen_parameter": 1.8, "slope_cm-1_per_GPa": 6.4, "kinetic_energy_and_motion": "S 72%, Zn 28%; stretches Zn–S"}, {"frequency_cm-1": 284, "symmetry": "E", "allowed_in": "Raman and infrared", "gruneisen_parameter": 1.82, "slope_cm-1_per_GPa": 6.6, "kinetic_energy_and_motion": "S 74%, Zn 26%; stretches Zn–S"}, {"frequency_cm-1": 286, "symmetry": "E", "allowed_in": "Raman and infrared", "gruneisen_parameter": 1.82, "slope_cm-1_per_GPa": 6.6, "kinetic_energy_and_motion": "S 75%, Zn 25%; stretches Zn–S"}, {"frequency_cm-1": 288, "symmetry": "E", "allowed_in": "Raman and infrared", "gruneisen_parameter": 1.82, "slope_cm-1_per_GPa": 6.7, "kinetic_energy_and_motion": "S 75%, Zn 25%; stretches Zn–S"}, {"frequency_cm-1": 338, "symmetry": "A1", "allowed_in": "Raman and infrared", "gruneisen_parameter": 1.35, "slope_cm-1_per_GPa": 5.8, "kinetic_energy_and_motion": "S 95%; stretches Zn–S"}, {"frequency_cm-1": 338, "symmetry": "A1", "allowed_in": "Raman and infrared", "gruneisen_parameter": 1.31, "slope_cm-1_per_GPa": 5.6, "kinetic_energy_and_motion": "S 91%; stretches Zn–S"}, {"frequency_cm-1": 339, "symmetry": "A1", "allowed_in": "Raman and infrared", "gruneisen_parameter": 1.3, "slope_cm-1_per_GPa": 5.6, "kinetic_energy_and_motion": "S 90%; stretches Zn–S"}, {"frequency_cm-1": 340, "symmetry": "A1", "allowed_in": "Raman and infrared", "gruneisen_parameter": 1.2, "slope_cm-1_per_GPa": 5.2, "kinetic_energy_and_motion": "S 79%, Zn 21%; stretches Zn–S"}, {"frequency_cm-1": 340, "symmetry": "A1", "allowed_in": "Raman and infrared", "gruneisen_parameter": 1.22, "slope_cm-1_per_GPa": 5.3, "kinetic_energy_and_motion": "S 82%, Zn 18%; stretches Zn–S"}, {"frequency_cm-1": 342, "symmetry": "A1", "allowed_in": "Raman and infrared", "gruneisen_parameter": 1.12, "slope_cm-1_per_GPa": 4.8, "kinetic_energy_and_motion": "S 70%, Zn 30%; stretches Zn–S"}, {"frequency_cm-1": 342, "symmetry": "A1", "allowed_in": "Raman and infrared", "gruneisen_parameter": 1.12, "slope_cm-1_per_GPa": 4.9, "kinetic_energy_and_motion": "S 71%, Zn 29%; stretches Zn–S"}], "bulk_modulus_GPa": 79, "percent_change_of_axes_for_1_percent_of_volume": {"a": 0.34, "c": 0.32}}, "measured": ["Measured on ZnS (phase not stated): bulk modulus 76.37 GPa.", "Measured on ZnS (zincblende, F-43m): bulk modulus 77.6 GPa.", "Measured on ZnS (zincblende, F-43m): bulk modulus 76.9 GPa (experimental value quoted from literature)."], "ground_state": {"method": "r²SCAN", "program": "dft", "energy_above_hull_meV_per_atom": 0, "magnetic_order": "none"}, "notes_on_the_results": {"notes": ["A separate calculation of its harmonic spectrum, by frozen waves, found no imaginary mode at its own wavevectors."]}, "run_times": {"this_property": ["r²SCAN relaxation in a fixed cell, 5 runs (16 atoms, 144 k-points): from 7 s (1 step) to 17 s (4 steps) on 16 vCPUs, summing to 57 s.", "r²SCAN DFPT Γ-point phonons with their ground state, 3 runs (16 atoms, 98 k-points): 36 to 40 s each on 16 vCPUs (AMD EPYC), summing to 1.9 min.", "Together these used 45 vCPU-minutes."]}}